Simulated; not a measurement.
{"formula": "Ag2FeGeS4", "space_group": "I-42m", "property": "electric field gradients and quadrupole couplings", "method": {"name": "r²SCAN", "program": "dft", "known_error": "In our tests on 74 crystals, none a known magnet or with a U, 83 quadrupole couplings lay typically 10% from the measured ones, but small ones can be far off, and in four salts with nearly degenerate d orbitals Fe's Mössbauer splittings were mostly 1.6 to 3 times too large."}, "notes": ["The gradients are for atoms at rest. Vzz is the tensor's principal value of largest size. A coupling is the size of eQVzz/h, for the isotope's tabulated quadrupole moment Q (Stone, IAEA, INDC(NDS)-0833, 2021).", "The gradients are those of the magnetic state, whose order, uneven filling of the orbitals or slight distortion can give a site a gradient or an asymmetry that the structure's symmetry forbids. Where it makes a site's atoms differ, the largest is given. An NQR line leaves out the hyperfine field of that order, which would split it.", "The remaining notes are on the crystal's structure and ground state.", "r²SCAN can choose the wrong magnetic order, or give one to a crystal that really has none."], "caution": "The crystal's structure or ground state is in some doubt; see the notes after the results.", "structure": {"cell": {"a": 5.372, "c": 11.851}, "sites": [["Ag", "4d", 0, 0.5, 0.25], ["Fe", "2a", 0, 0, 0], ["Ge", "2b", 0, 0, 0.5], ["S", "8i", 0.2436, 0.2436, 0.3919]], "relaxed_in": "r²SCAN", "starting_structure": "a calculated one from the Open Quantum Materials Database"}, "values": {"sites": {"Ag": {"Vzz_1e21_V_per_m2": -6.04, "asymmetry": 0.0}, "Fe": {"Vzz_1e21_V_per_m2": -10.9, "asymmetry": 0.04}, "Ge": {"Vzz_1e21_V_per_m2": 1.11, "asymmetry": 0.03, "isotope": "73Ge", "quadrupole_coupling_size_MHz": 5.25, "highest_NQR_line_MHz": 0.875}, "S": {"Vzz_1e21_V_per_m2": 13.1, "asymmetry": 0.33, "Vzz_axis": "towards a neighbouring Ge", "isotope": "33S", "quadrupole_coupling_size_MHz": 22.0, "highest_NQR_line_MHz": 11.2}}}, "ground_state": {"method": "r²SCAN", "program": "dft", "energy_above_hull_meV_per_atom": 14, "magnetic_order": "antiferromagnetic"}, "notes_on_the_results": {"notes": ["By Löwdin's projections, S's p orbital along the axis of Vzz holds 1.35 electrons, and the two across it 1.73 each on average. These counts move charge from anions to cations, so they compare only between sites with like neighbours, and to about 0.03 electron. In our tests such counts followed large changes of a gradient, but not always those of about 10%.", "The remaining notes are on the crystal's structure and ground state.", "Without a U, the gap in r²SCAN of a compound with moments on an open d shell can be several times too narrow."]}, "run_times": {"this_property": ["r²SCAN single point with electric field gradients (16 atoms, 128 k-points, spin-polarised): 38 s on 16 vCPUs (AMD EPYC).", "r²SCAN single point (16 atoms, 128 k-points, spin-polarised): 36 s on 16 vCPUs (AMD EPYC).", "Together these used 20 vCPU-minutes."]}}